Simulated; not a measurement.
{"formula": "C17H16O5", "space_group": "P-1", "property": "band gap", "method": {"name": "HSE06, without phonons or spin–orbit coupling, but for the values that name the coupling", "program": "dft", "known_error": ""}, "notes": ["Coordinates of k are in the reciprocal axes of the conventional cell."], "caution": "The crystal's structure or ground state is in some doubt; see the notes after the results.", "structure": {"cell": {"a": 7.408, "b": 7.778, "c": 13.381, "alpha": 81.07, "beta": 88.71, "gamma": 63.7}, "sites": [["C", "2i", 0.1732, 0.2325, 0.4953], ["C", "2i", 0.1654, 0.3113, 0.7635], ["C", "2i", 0.2199, 0.1807, 0.9543], ["C", "2i", 0.244, 0.0394, 0.1322], ["C", "2i", 0.206, 0.2112, 0.6728], ["C", "2i", 0.2337, 0.0255, 0.0333], ["C", "2i", 0.2306, 0.1606, 0.8531], ["C", "2i", 0.2652, 0.8924, 0.218], ["C", "2i", 0.2648, 0.7147, 0.2099], ["C", "2i", 0.2927, 0.9279, 0.3149], ["C", "2i", 0.2434, 0.7422, 0.6727], ["C", "2i", 0.2696, 0.4707, 0.9408], ["C", "2i", 0.2747, 0.0167, 0.7033], ["C", "2i", 0.2907, 0.5789, 0.2954], ["C", "2i", 0.318, 0.7921, 0.4006], ["C", "2i", 0.3015, -0.0261, 0.8158], ["C", "2i", 0.3161, 0.6173, 0.391], ["H", "2i", 0.0854, 0.1502, 0.5059], ["H", "2i", 0.0806, 0.8232, 0.6762], ["H", "2i", 0.1077, 0.3507, 0.4319], ["H", "2i", 0.2418, 0.1716, 0.1504], ["H", "2i", 0.1469, 0.6018, 0.9013], ["H", "2i", 0.2425, 0.6832, 0.1363], ["H", "2i", 0.2944, 0.0647, 0.3213], ["H", "2i", 0.2404, 0.897, 0.0085], ["H", "2i", 0.2908, 0.4425, 0.2873], ["H", "2i", 0.3826, 0.4009, 0.8878], ["H", "2i", 0.3394, 0.8225, 0.4747], ["H", "2i", 0.33, 0.1365, 0.4834], ["H", "2i", 0.3093, 0.6523, 0.7451], ["H", "2i", 0.2787, 0.6526, 0.6135], ["H", "2i", 0.3348, 0.5108, 0.4578], ["H", "2i", 0.3392, 0.5025, 1.0016], ["O", "2i", 0.0768, 0.4883, 0.7567], ["O", "2i", 0.1928, 0.3408, 0.9894], ["O", "2i", 0.1639, 0.3227, 0.5827], ["O", "2i", 0.3288, 0.8776, 0.6447], ["O", "2i", 0.3793, 0.8085, 0.864]], "relaxed_in": "r²SCAN+rVV10", "starting_structure": "a measured one from the Crystallography Open Database"}, "values": {"band_gap_eV": 2.61, "gap_type": "indirect, but nearly direct", "valence_top_at": "zone-boundary point k = (0, 0, 0.5)", "conduction_bottom_at": "zone-boundary point k = (0.5, 0, 0)", "least_direct_gap_eV": 2.63, "least_direct_gap_at": "zone-boundary point k = (0.5, 0, −0.5)", "band_gap_with_spin_orbit_eV": 2.61}, "ground_state": {"method": "r²SCAN+rVV10", "program": "dft", "energy_above_hull_meV_per_atom": 275, "band_gap_eV": 1.94, "magnetic_order": "none"}, "notes_on_the_results": {"notes": ["Spin–orbit coupling doesn't change the gap in r²SCAN on this structure, and so is taken not to change HSE06's.", "The remaining notes are on the crystal's structure and ground state.", "The crystal's relaxation moved far from the starting structure.", "Its volume ends 9% smaller than in the measured structure from which it began. The calculation leaves out thermal and zero-point expansion."]}, "run_times": {"this_property": ["HSE06 single point with band energies (76 atoms, 18 k-points, bands at 7 k-points): 75 s on 32 vCPUs (Intel Xeon).", "r²SCAN single point, 2 runs (76 atoms): 12 s (18 k-points) and 25 s (75 k-points) on 16 vCPUs (Intel Xeon).", "r²SCAN single point with band energies, 2 runs (76 atoms, 18 k-points): 45 s (bands at 96 k-points) and 55 s (bands at 67 k-points) on 16 vCPUs (Intel Xeon).", "r²SCAN+SOC single point with band energies (76 atoms, 18 k-points, with a search for the band edges over many further k-points): 32 s on 16 vCPUs (Intel Xeon).", "Together these used 85 vCPU-minutes.", "Of these, the runs added for a study of the band edges with spin–orbit coupling (methods run: r²SCAN, r²SCAN+SOC) used 45 vCPU-minutes.", "A calculation may also rest on runs that weren't added for it."]}}